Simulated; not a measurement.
{"formula": "Sc2ZnSn", "space_group": "P4/mmm", "property": "plasma frequency and Fermi velocity", "method": {"name": "r²SCAN", "program": "The DFT code and BoltzTraP2 26.3.1", "known_error": "In our tests on 28 metals, its plasma frequencies missed the measured ones by 13% in the median and were mostly too high, most of all in the magnets Fe and FeSn, at 1.7 and 2.6 times the measured."}, "notes": ["BoltzTraP2 interpolated the bands from 792 irreducible k-points. The sums over the Fermi surface are at 300 K, without spin–orbit coupling. The plasma frequency is Drude's, unscreened. All electrons are taken to have one mean free path λ, which isn't calculated. Correlations that make electrons heavier are left out.", "These are the figures of the magnetic order that is given, and can change much with that order.", "The remaining notes are on the crystal's structure and ground state.", "r²SCAN can give a metal moments that are too large, or that the real one lacks, and can choose the wrong order."], "caution": "The crystal's structure or ground state is in some doubt; see the notes after the results.", "values": {"plasma_frequency_eV": 3.96, "rms_fermi_velocity_1e5_m_per_s": 4.59, "resistivity_times_mean_free_path_1e-16_ohm_m2": 17.0, "lowest_plasma_frequency_eV": 3.53, "highest_plasma_frequency_eV": 4.16, "resistivity_times_mean_free_path_along_best_axis_1e-16_ohm_m2": 15.6, "resistivity_times_mean_free_path_along_worst_axis_1e-16_ohm_m2": 20.7}, "structure": {"cell": {"a": 4.434, "c": 4.152}, "sites": [["Sc", "2e", 0, 0.5, 0.5], ["Zn", "1a", 0, 0, 0], ["Sn", "1c", 0.5, 0.5, 0]], "relaxed_in": "r²SCAN", "starting_structure": "a calculated one from the Alexandria database"}, "ground_state": {"method": "r²SCAN", "program": "dft", "energy_above_hull_meV_per_atom": 99, "magnetic_order": "antiferromagnetic", "kind_of_order_is_decided_in_this_method": false}, "notes_on_the_results": {"notes": ["The plasma frequency is 4.16 eV in the ab plane and 3.53 along c, with a root mean square of 3.96. On their own k-mesh, these sums have 0.58 states per eV and atom at the Fermi level.", "The resistivity times λ is 15.6 × 10⁻¹⁶ Ω m² in the ab plane and 20.7 along c, with a harmonic mean of 17.0.", "The remaining notes are on the crystal's structure and ground state.", "The magnetic order is undecided, since the lowest states are too close to rank with confidence."]}, "run_times": {"this_property": ["r²SCAN single point with band energies, 7 runs (8 atoms, 1,280 k-points, spin-polarised): from 27 s (bands at 320 k-points) to 38 s (bands at 56 k-points) on 16 vCPUs (Intel Xeon), summing to 3.7 min.", "BoltzTraP2, band interpolation and Boltzmann transport, 4 runs (8 atoms): from 7 s (10 bands, 56 irreducible k-points) to 15 s (10 bands, 792 irreducible k-points) on 4 vCPUs (AMD EPYC), summing to 39 s.", "Together these used 62 vCPU-minutes."]}}